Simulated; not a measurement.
{"formula": "Fe12N5", "space_group": "P-31m", "property": "orbital make-up of the electronic states", "method": {"name": "r²SCAN, with Löwdin's projections of the states", "program": "our DFT code", "known_error": "In our tests on 61 crystals, our DFT code and VASP agreed within 0.05 eV on a centre and 1 point on a share nine times in ten, but another choice of orbitals often changes a share by 10 to 60% of itself, and typically moves a centre by 0.1 eV, or by 0.3 for an early metal's d and 0.7 for a metal's p."}, "notes": ["Our DFT code projects the states on free atoms' orbitals, made orthogonal by Löwdin's method, and our own script averages over energy, so counts and shares are approximate.", "A shell's centre is the mean energy of the middle 80% of its filled states, over all its element's atoms, and its marks are the means around their 10% and 90% points. Its count includes its share of the bonds, so a formally empty shell has one too.", "What a shell has below the lowest energy that is counted, as in the 2s bands of N, O and F, is left out, so its count can be short.", "Energies are from the Fermi level, and states are counted down to −12 eV. A shell may have gaps between its marks, so its centre is a mean and needn't be a level. Weight in a distant band can pull a mark far out, and the centre too.", "Densities of states are of both spins, and are converged to about 5%, except beside narrow peaks and in dips. Those at the Fermi level are averaged over about 0.1 eV, so beside a steep edge they take in its tail.", "The rest of the states lies in shells that aren't named, such as most elements' outer s, or in no orbital, as between the atoms. Most metals' empty p shells aren't projected on, so their neighbours' counts and shares take in part of that weight.", "The remaining notes are on the crystal's structure and ground state.", "r²SCAN can give a metal moments that are too large, or that the real one lacks, and can choose the wrong order."], "caution": "The crystal's structure or ground state is in some doubt; see the notes after the results.", "structure": {"cell": {"a": 9.592, "c": 4.364}, "sites": [["Fe", "6k", 0.1741, 0, 0.2385], ["Fe", "6k", 0.3315, 0, 0.7646], ["Fe", "12l", 0.1792, 0.5114, 0.2465], ["N", "1a", 0, 0, 0], ["N", "3f", 0.5, 0, 0], ["N", "6j", 0.168, 0.832, 0.5]], "relaxed_in": "r²SCAN", "starting_structure": "a calculated one from the Open Quantum Materials Database"}, "values": {"filled_shells": {"Fe 3d": {"electrons_per_atom": 6.6, "centre_eV": -3.13, "lower_mark_eV": -6.1, "upper_mark_eV": -0.9}, "N 2p": {"electrons_per_atom": 4.4, "centre_eV": -6.56, "lower_mark_eV": -8.2, "upper_mark_eV": -2.4}}, "states_at_the_fermi_level_per_eV_per_atom": 0.6, "mean_states_per_eV_per_atom_in_ranges_from_the_fermi_level": {"−1.5 to 0 eV": 0.64, "−0.3 to 0 eV": 0.52, "0 to 0.3 eV": 0.56, "0 to 1.5 eV": 0.88}, "shares_at_the_fermi_level_percent": {"Fe 3d": 86, "N 2p": 7, "the rest": 7}, "states_at_the_fermi_level_per_eV_per_atom_of_its_element": {"Fe 3d": 0.73, "N 2p": 0.14}}, "ground_state": {"method": "r²SCAN", "program": "our DFT code", "energy_above_hull_meV_per_atom": 94, "magnetic_order": "ferrimagnetic", "kind_of_order_is_decided_in_this_method": false}, "notes_on_the_results": {"notes": ["Within 1.5 eV of the Fermi level the density of states, per eV and atom and averaged over about 0.1 eV, is highest (1.32) at +1.45 eV. Within 1.5 eV of the Fermi level it is lowest (0.46) at −0.20 eV.", "The remaining notes are on the crystal's structure and ground state.", "The magnetic order is undecided, since the runs disagree on how the lowest states rank.", "In its magnetic order, a distortion shifts atoms by up to 0.09 Å, which is averaged out in the structure that is given."]}, "run_times": {"this_property": ["Our DFT code, r²SCAN single point with density of states (34 atoms, 200 k-points, 960-point k-mesh for the density of states, spin-polarised): 17 min on 16 vCPUs (Intel Xeon)."]}}